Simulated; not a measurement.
{"formula": "MnRu4Al3", "space_group": "Pmmm", "property": "Mössbauer parameters", "of": {"nucleus": "99Ru"}, "method": {"name": "r²SCAN", "program": "dft", "known_error": "In our tests its isomer shifts missed 11 measured ones by 0.06 mm/s on average, of a range of 1.9."}, "notes": ["The parameters are for atoms at rest. Velocities are for the γ ray of 89.4 keV. The coupling is eQVzz, for the excited level's tabulated quadrupole moment Q of +231 mb (Stone, IAEA, INDC(NDS)-0833, 2021). A site's number counts its element's sites in the structure's order.", "The hyperfine field rests on the calculated magnetic order, leaves out its orbital and dipolar parts, which can be as large, and isn't given as a value. In our tests on two oxides, with parallel spins, it was 0.9 and 2.9 times the measured one.", "The isomer shift is against Ru metal, from the density at the nucleus by a straight line that is fitted to the measured shifts of 11 sites. Four of those are complex ions, which we calculated in salts of our own choice. We haven't compared this nucleus's calculated couplings with measured ones.", "The gradients are those of the magnetic state, whose order, uneven filling of the orbitals or slight distortion can give a site a gradient or an asymmetry that the structure's symmetry forbids.", "The remaining notes are on the crystal's structure and ground state.", "r²SCAN can give a metal moments that are too large, or that the real one lacks, and can choose the wrong order."], "structure": {"cell": {"a": 2.987, "b": 4.219, "c": 8.427}, "sites": [["Mn", "1a", 0, 0, 0], ["Ru", "1f", 0.5, 0.5, 0], ["Ru", "1h", 0.5, 0.5, 0.5], ["Ru", "2s", 0.5, 0, 0.2463], ["Al", "1c", 0, 0, 0.5], ["Al", "2r", 0, 0.5, 0.25]], "relaxed_in": "r²SCAN", "starting_structure": "a calculated one from the Alexandria database"}, "values": {"sites": {"Ru1": {"isomer_shift_mm_per_s": -0.24, "quadrupole_coupling_mm_per_s": -0.23, "Vzz_1e21_V_per_m2": -2.99, "asymmetry": 0.75, "Vzz_axis": "along c", "contact_hyperfine_field_T": null}, "Ru2": {"isomer_shift_mm_per_s": -0.41, "quadrupole_coupling_mm_per_s": 0.08, "Vzz_1e21_V_per_m2": 1.06, "asymmetry": 0.78, "Vzz_axis": "along c", "contact_hyperfine_field_T": null}, "Ru3": {"isomer_shift_mm_per_s": -0.3, "quadrupole_coupling_mm_per_s": -0.2, "Vzz_1e21_V_per_m2": -2.58, "asymmetry": 0.13, "Vzz_axis": "along b", "contact_hyperfine_field_T": null}}, "mean_isomer_shift_mm_per_s": -0.32}, "ground_state": {"method": "r²SCAN", "program": "dft", "energy_above_hull_meV_per_atom": 24, "magnetic_order": "ferromagnetic"}, "notes_on_the_results": {"notes": ["At Ru1 the calculation gives a contact hyperfine field of −12.9 T, counted as positive along the crystal's net spin moment.", "At Ru2, a coarser mesh of k-points changes the quadrupole coupling by 0.01 mm/s.", "At Ru2 the calculation gives a contact hyperfine field of −3.1 T, counted as positive along the crystal's net spin moment.", "At Ru3 the calculation gives a contact hyperfine field of −7.6 T, counted as positive along the crystal's net spin moment.", "By Löwdin's projections, Ru1's d orbitals hold 7.51 electrons, and dxy + dx²−y² − (dxz + dyz)/2 − dz² is −0.10, with z along the axis of Vzz; Ru2's d orbitals hold 7.63 electrons, and dxy + dx²−y² − (dxz + dyz)/2 − dz² is +0.02, with z along the axis of Vzz; Ru3's d orbitals hold 7.55 electrons, and dxy + dx²−y² − (dxz + dyz)/2 − dz² is −0.09, with z along the axis of Vzz. These counts move charge from anions to cations, so they compare only between sites with like neighbours, and to about 0.03 electron. A positive imbalance makes Vzz more positive, but uneven p orbitals, which aren't counted, often outweigh it.", "The remaining notes are on the crystal's structure and ground state.", "The crystal lies 24 meV per atom above another structure of this formula, one built by analogy with a form of MoRu₄Al₃, in space group P4/mmm."]}, "run_times": {"this_property": ["r²SCAN single point with electric field gradients, 2 runs (8 atoms, spin-polarised): 26 s (1,760 k-points) and 70 s (3,640 k-points) on 16 vCPUs (AMD EPYC).", "r²SCAN single point (8 atoms, 864 k-points, spin-polarised): 37 s on 16 vCPUs (AMD EPYC).", "Together these used 35 vCPU-minutes."]}}